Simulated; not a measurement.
{"formula": "Ag2ZnSnTe4", "space_group": "I-4", "property": "infrared spectrum", "method": {"name": "r²SCAN+rVV10, from the harmonic vibrations at Γ and the Born charges, with the response to a field in r²SCAN", "program": "dft", "known_error": "In our tests of r²SCAN on 200 measured infrared and Raman lines of 41 crystals, half of the frequencies were within 1.6% and nine in ten within 7%, soft ones worst, but no intensity was compared with a measurement."}, "notes": ["By symmetry, the optical modes are 3A, seen in Raman spectra alone; and 6B + 6E, seen in both Raman and infrared spectra.", "Only a few kinds of bond are examined in naming a mode's motion, so it may also stretch others.", "The lines are at their harmonic, transverse frequencies. Stability away from Γ wasn't calculated. Intensities are areas, averaged over directions and for a mole of the formula as it's written. A relative one has the largest as 100, and is null where symmetry forbids the line. Brackets give the direction of the field that is absorbed. Only the main shares of the kinetic energy are given.", "The remaining notes are on the crystal's structure and ground state.", "The ground state's two gaps alone don't show whether spin–orbit coupling has inverted the bands.", "r²SCAN+rVV10 puts Cu's and Ag's filled d levels too high, so such a compound's gap is typically 0.6 to 1.1 eV too narrow, and can close.", "With spin–orbit coupling a gap in r²SCAN+rVV10 is usually too narrow, unless the bands are inverted, so it needn't be nearer the real one than the gap without."], "caution": "Some of these results are doubtful; see the notes after them.", "structure": {"cell": {"a": 6.388, "c": 12.38}, "sites": [["Ag", "2a", 0, 0, 0], ["Ag", "2c", 0, 0.5, 0.25], ["Zn", "2b", 0, 0, 0.5], ["Sn", "2d", 0, 0.5, 0.75], ["Te", "8g", 0.241, 0.2419, 0.3806]], "relaxed_in": "r²SCAN+rVV10", "starting_structure": "a calculated one, made by putting other elements into a structure from the Materials Project or the Crystallography Open Database and relaxing it with the learned potential PET-OMat"}, "values": {"infrared_active_lines": 12, "strongest_line_cm-1": 176, "its_intensity_km_per_mol": 254, "total_intensity_km_per_mol": 774, "highest_polar_longitudinal_frequency_cm-1": 190, "lines": [{"frequency_cm-1": 26, "symmetry": "E (⊥ c)", "relative_intensity": 0, "raman_active": true, "kinetic_energy": "Ag 52%, Te 42%"}, {"frequency_cm-1": 45, "symmetry": "B (∥ c)", "relative_intensity": 0, "raman_active": true, "kinetic_energy": "Ag 44%, Te 33%, Zn 18%"}, {"frequency_cm-1": 55, "symmetry": "B (∥ c)", "relative_intensity": 0, "raman_active": true, "kinetic_energy": "Ag 51%, Te 32%, Sn 17%"}, {"frequency_cm-1": 57, "symmetry": "E (⊥ c)", "relative_intensity": 0, "raman_active": true, "kinetic_energy": "Te 46%, Sn 22%, Ag 17%"}, {"frequency_cm-1": 110, "symmetry": "E (⊥ c)", "relative_intensity": 11, "raman_active": true, "kinetic_energy": "Ag 66%, Te 19%", "motion": "stretches Ag–Te"}, {"frequency_cm-1": 122, "symmetry": "B (∥ c)", "relative_intensity": 0, "raman_active": true, "kinetic_energy": "Ag 43%, Te 33%, Zn 17%", "motion": "stretches Ag–Te"}, {"frequency_cm-1": 122, "symmetry": "A", "relative_intensity": null, "raman_active": true, "kinetic_energy": "Te 100%", "motion": "stretches Ag–Te"}, {"frequency_cm-1": 125, "symmetry": "A", "relative_intensity": null, "raman_active": true, "kinetic_energy": "Te 100%"}, {"frequency_cm-1": 131, "symmetry": "B (∥ c)", "relative_intensity": 35, "raman_active": true, "kinetic_energy": "Te 58%, Ag 38%", "motion": "stretches Ag–Te"}, {"frequency_cm-1": 136, "symmetry": "E (⊥ c)", "relative_intensity": 25, "raman_active": true, "kinetic_energy": "Te 57%, Ag 41%", "motion": "stretches Ag–Te"}, {"frequency_cm-1": 137, "symmetry": "A", "relative_intensity": null, "raman_active": true, "kinetic_energy": "Te 100%"}, {"frequency_cm-1": 173, "symmetry": "B (∥ c)", "relative_intensity": 41, "raman_active": true, "kinetic_energy": "Zn 53%, Te 46%", "motion": "stretches Zn–Te"}, {"frequency_cm-1": 176, "symmetry": "E (⊥ c)", "relative_intensity": 100, "raman_active": true, "kinetic_energy": "Zn 60%, Te 37%", "motion": "stretches Zn–Te"}, {"frequency_cm-1": 180, "symmetry": "E (⊥ c)", "relative_intensity": 59, "raman_active": true, "kinetic_energy": "Sn 54%, Te 42%"}, {"frequency_cm-1": 183, "symmetry": "B (∥ c)", "relative_intensity": 31, "raman_active": true, "kinetic_energy": "Sn 56%, Te 42%"}]}, "ground_state": {"method": "r²SCAN+rVV10", "program": "dft", "energy_above_hull_meV_per_atom": 18, "magnetic_order": "none"}, "notes_on_the_results": {"notes": ["The Born charges, as means over directions and each element's atoms, are 1.14 for Ag, 2.09 for Zn, 2.77 for Sn and −1.79 for Te. A line's dipole needn't follow from the mean Born charges, since their principal values run from −2.36 to −1.30 for Te.", "Spin–orbit coupling may invert the bands, and these values, which leave it out, could then be far off."]}, "run_times": {"this_property": ["r²SCAN+rVV10 finite-difference Γ-point phonons with their ground state (8 atoms, 144 k-points): 2.0 min on 16 vCPUs (AMD EPYC).", "r²SCAN DFPT permittivity and Born charges with their ground state (8 atoms, 144 k-points, further k-points of its own for the field's response): 7.0 min on 4 vCPUs (Intel Xeon 6975P-C).", "Together these used 60 vCPU-minutes."]}}